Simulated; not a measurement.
{"formula": "CaWSbO6", "space_group": "C2/c", "property": "band gap", "method": {"name": "HSE06, without phonons or spin–orbit coupling", "program": "dft", "known_error": "In our one test on a magnet of a 4d or 5d metal HSE06's gap was about 2 eV wider than the measured one, and in 44 magnetic insulators of 3d metals it missed by 0.7 eV on average."}, "notes": ["Whether the gap is direct is judged in the zone of the magnetic cell, which is twice as large as the crystal's primitive cell and folds its bands.", "Spin–orbit coupling, which is left out, may change this gap.", "An atomic sphere holds only a third to three quarters of a 4d or 5d ion's spin.", "The remaining notes are on the crystal's structure and ground state.", "The gap in r²SCAN+U may be too narrow, but a U on Mo or W can also open a gap in a crystal that is really a metal.", "The magnetic orders were compared without spin–orbit coupling, which is strong on W, and can change which is lowest.", "r²SCAN+U can choose the wrong magnetic order, or give one to a crystal that really has none.", "A U can give moments to a compound with one d electron that really has none, as it does the metal SrVO₃, and VO₂, whose ions really pair.", "With a U, an order of the d orbitals can distort a crystal far more than it really does."], "caution": "Some of these results are doubtful; see the notes after them.", "structure": {"cell": {"a": 5.225, "b": 9.323, "c": 9.883, "beta": 90.68}, "sites": [["Ca", "4a", 0, 0, 0], ["W", "4e", 0, 0.3355, 0.25], ["Sb", "4e", 0, 0.662, 0.25], ["O", "8f", 0.1256, 0.4966, 0.1405], ["O", "8f", 0.1848, 0.1818, 0.1416], ["O", "8f", 0.1886, 0.1883, 0.6435]], "relaxed_in": "r²SCAN+U (U = 3 eV on W)", "starting_structure": "a calculated one from the Alexandria database"}, "values": {"band_gap_eV": 1.4, "gap_type": "indirect", "least_direct_gap_eV": 1.64, "band_gap_with_spin_orbit_eV": null, "sizes_of_the_largest_moments_within_atomic_spheres_μB": {"W": 0.41}}, "ground_state": {"method": "r²SCAN+U", "program": "dft", "energy_above_hull_meV_per_atom": 125, "band_gap_eV": 1.52, "band_gap_with_spin_orbit_eV": 1.5, "magnetic_order": "antiferromagnetic"}, "notes_on_the_results": {"notes": ["HSE06 can hold up moments and open a false gap in a compound of a 4d or 5d metal that is really a metal, as many ruthenates and molybdates are.", "HSE06 with spin–orbit coupling isn't set up here for magnets. The change that the coupling makes in r²SCAN+U would leave a gap of 1.38 eV, but what it does to this partly filled shell there needn't hold in HSE06.", "The remaining notes are on the crystal's structure and ground state.", "The crystal's relaxation began in space group P-31c with 18 atoms in the primitive cell, and didn't keep that symmetry."]}, "run_times": {"this_property": ["HSE06 single point with band energies, 2 runs (36 atoms, 16 k-points, bands at 6 k-points, spin-polarised): 94 s to 1.7 min each on 16 vCPUs (AMD EPYC).", "PBEsol+U single point, 2 runs (36 atoms, 6 k-points, spin-polarised): 12 to 14 s each on 4 vCPUs (AMD EPYC).", "PBEsol+U search for the lowest filling of the orbitals (36 atoms, 6 k-points, spin-polarised, light settings): 2.1 min on 4 vCPUs (AMD EPYC).", "Together these used 62 vCPU-minutes."]}}